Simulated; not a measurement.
{"formula": "Pd6SbTe2", "space_group": "I4mm", "property": "Mössbauer parameters", "of": {"nucleus": "121Sb"}, "method": {"name": "r²SCAN", "program": "dft", "known_error": "In our tests its isomer shifts missed 16 measured ones by 0.5 mm/s on average, and its quadrupole couplings missed 83 measured ones of various elements, three of them Sb's, by 10% in the median."}, "notes": ["The parameters are for atoms at rest. Velocities are for the γ ray of 37.13 keV. The coupling is eQVzz, for the ground level's tabulated quadrupole moment Q of −543 mb (Stone, IAEA, INDC(NDS)-0833, 2021).", "The isomer shift is against InSb, from the density at the nucleus by a straight line that is fitted to the measured shifts of 16 sites. In our tests that line put InSb itself at +0.47 mm/s, and not at zero. How well it ranks similar crystals hasn't been tested.", "Spin–orbit coupling is left out, which can move the gradients at and beside Sb and Te. In our tests it moved some heavy elements' by next to nothing, and Bi's in Bi₂Se₃ by over half."], "caution": "Some of these results are doubtful; see the notes after them.", "values": {"sites": {"Sb": {"isomer_shift_mm_per_s": 1.04, "quadrupole_coupling_mm_per_s": 0.05, "Vzz_1e21_V_per_m2": -0.121, "asymmetry": 0, "Vzz_axis": "along c"}}}, "structure": {"cell": {"a": 4.125, "c": 20.3}, "sites": [["Pd", "2a", 0, 0, 0], ["Pd", "2a", 0, 0, 0.3034], ["Pd", "4b", 0, 0.5, 0.0938], ["Pd", "4b", 0, 0.5, 0.4053], ["Sb", "2a", 0, 0, 0.4984], ["Te", "2a", 0, 0, 0.1748], ["Te", "2a", 0, 0, 0.8171]], "relaxed_in": "r²SCAN", "starting_structure": "a calculated one, made by putting other elements into a structure from the Materials Project or the Crystallography Open Database and relaxing it with the learned potential PET-OMat"}, "ground_state": {"method": "r²SCAN", "program": "dft", "energy_above_hull_meV_per_atom": 42, "magnetic_order": "none"}, "notes_on_the_results": {"notes": ["At Sb, a coarser mesh of k-points changes the quadrupole coupling by 0.01 mm/s.", "By Löwdin's projections, Sb's valence shell holds 1.60 s and 3.24 p electrons, of which the p orbital along the axis of Vzz holds 1.08 electrons, and the two across it 1.08 each on average. These counts move charge from anions to cations, so they compare only between sites with like neighbours, and to about 0.03 electron. In our tests an imbalance of under 0.2 electron followed the gradient poorly. In a few test crystals an s electron was worth about −19 mm/s of shift, and a p electron +1."]}, "run_times": {"this_property": ["r²SCAN single point with electric field gradients (9 atoms, 2,304 k-points): 25 s on 16 vCPUs (AMD EPYC).", "r²SCAN single point with electric field gradients (9 atoms, 1,152 k-points): 51 s on 4 vCPUs (AMD EPYC).", "r²SCAN single point (9 atoms, 576 k-points): 36 s on 4 vCPUs (AMD EPYC).", "Together these used 12 vCPU-minutes."]}}